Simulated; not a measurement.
{"formula": "Ba3Bi2TeO9", "space_group": "P-3c1", "property": "relaxed structure and ground state", "method": {"name": "PBEsol", "program": "VASP 6.6.1", "in_general": "The crystal is relaxed with density functional theory in VASP, a plane-wave PAW code, using PBEsol, a GGA functional, with spin. DFT starts from a learned potential's guess (PET-MAD or PET-OMat) where that lies near the starting structure, and from the starting structure too where the guess goes far. A few collinear magnetic orders are tried wherever a moment survives, and the relaxation keeps the starting symmetry unless such an order lowers it. All this is at 0 K, for perfectly ordered crystals, without zero-point energy, spin–orbit coupling, a Hubbard U or long-range dispersion forces. VASP gives the energies, forces and stresses, and our own optimiser moves the atoms and the cell, with the stress corrected for the finite cutoff.", "caveats": ["Spin–orbit coupling, which is left out, may narrow this gap. In our tests on 266 insulators with bismuth, pooled over methods from PBE and r²SCAN to hybrids and G₀W₀, it took 0.45 eV off the gap in the median, and up to 1.7."]}, "values": {"volume_Å3_per_atom": 16.27, "density_g_per_cm3": 7.49, "formation_energy_eV_per_atom": -2.003, "band_gap_eV": 2.16, "least_direct_gap_eV": 2.2, "magnetic_order": "none"}, "structure": {"cell": {"a": 6.191, "c": 14.703}, "sites": [["Ba", "2a", 0, 0, 0.25], ["Ba", "4d", "1/3", "2/3", 0.0832], ["Bi", "4d", "1/3", "2/3", 0.3336], ["Te", "2b", 0, 0, 0], ["O", "6f", 0.4393, 0, 0.25], ["O", "12g", 0.0715, 0.287, 0.9239]], "relaxed_in": "PBEsol", "starting_structure": "a measured one from the Crystallography Open Database", "before_relaxation": {"space_group": "P-3c1", "cell": {"a": 6.183, "c": 14.864}, "sites": [["Ba", "2a", 0, 0, 0.25], ["Ba", "4d", "1/3", "2/3", 0.081], ["Bi", "4d", "1/3", "2/3", 0.3314], ["Te", "2b", 0, 0, 0], ["O", "6f", 0.4543, 0, 0.25], ["O", "12g", 0.0866, 0.2882, 0.926]]}}, "measured": ["Measured at an unlisted temperature: a = 6.183 Å and c = 14.864 Å (Park and Woodward, International Journal of Inorganic Materials 2, 153, 2000; COD 1521722). The relaxed volume is 0.8% smaller. In the measured cell, the relaxed fractional coordinates put every atom within 0.10 Å of its measured place."], "notes_on_the_results": {"notes": ["Relaxed Ba₃Bi₂TeO₉: space group P-3c1, 30 atoms in the primitive cell, 16.27 Å³ per atom, 7.49 g/cm³", "Neighbours: Ba1 has 9 O (3 at 2.72 and 6 at 3.02 Å) [3 more O at 3.47 Å]. Ba2 has 9 O (3 at 2.66, 3 at 3.06 and 3 at 3.13 Å) [3 more O at 3.55 Å]. Bi has 6 O (3 at 2.20 and 3 at 2.47 Å). Te has 6 O at 1.95 Å [TeO₆ octahedron]. O1 has 2 Bi at 2.20 Å (160° apart) and 3 Ba (1 at 2.72 and 2 at 3.06 Å). O2 has 1 Te at 1.95 Å, 1 Bi at 2.47 Å and 3 Ba (1 at 2.66, 1 at 3.02 and 1 at 3.13 Å). The shortest Ba–Bi distance is 3.67 Å.", "Formation energy: −2.003 eV per atom, from bcc Ba (space group Im-3m), rhombohedral Bi (space group R-3m), trigonal Te (space group P3_121) and O₂ molecules.", "Magnetism: no moments survive from a start with parallel spins.", "Band gap (PBEsol): 2.16 eV, indirect, from a point near k = (0.01, 0.25, 0.11) to Γ. At their nearest, the two edges' k-points lie 0.30 Å⁻¹ apart. The least direct gap is 2.20 eV, at a point near k = (0, 0.31, 0.28). Spin–orbit coupling, which is left out, may narrow this gap. In our tests on 266 insulators with bismuth, pooled over methods from PBE and r²SCAN to hybrids and G₀W₀, it took 0.45 eV off the gap in the median, and up to 1.7. Here k is in the reciprocal axes of the conventional cell."]}, "run_times": {"this_calculation": ["VASP, PBEsol single point, 2 runs (30 atoms): 91 s (9 k-points, spin-polarised, light settings) and 3.1 min (50 k-points) on 32 vCPUs (AMD EPYC).", "The learned potential PET-OMat, finite-difference Hessian to precondition DFT's relaxation (30 atoms): 19 s on 4 vCPUs (AMD EPYC).", "VASP, PBEsol relaxation (30 atoms, 9 k-points, 3 steps): 2.3 min on 32 vCPUs (AMD EPYC).", "VASP, PBEsol single point with band energies (30 atoms, 36 k-points, bands at 149 k-points): 18 min on 32 vCPUs (AMD EPYC).", "Together these used 13 vCPU-hours."]}}